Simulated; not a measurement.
{"formula": "KOsO4", "space_group": "I4_1/a", "property": "relaxed structure and formation energy", "method": {"name": "r²SCAN", "program": "dft", "known_error": "On oxides and halides in our tests, it missed measured formation enthalpies by 0.07 eV per atom and volumes by 1% on average. Its competing phases and elements may have used any of our builds. Put on one zero, their energies agreed within 0.13 meV per atom in nine of ten, but about one magnetic run in fifty ended in another state."}, "notes": ["A learned potential took the relaxation's first steps, and DFT finished it. No distortion of lower symmetry was looked for, except any that an order of spins or orbitals brings, so the crystal may be unstable against one.", "The values with spin–orbit coupling rest on a further run, with no atom moved and the spins started along c. All the others leave it out.", "The hull is built from a list of measured and predicted phases of these elements, in the same method. Most of those were relaxed by a learned potential and then loosely by DFT, which in a few left the potential's cell as it was.", "In our tests the cohesive energies of 22 transition metals missed by 0.4 eV per atom on average, and a compound carries its elements' errors in proportion.", "The formation energy is relative to bcc K, hcp Os and O₂ molecules.", "Our list of phases has no other structure of this formula, so none was compared.", "r²SCAN can choose the wrong magnetic order, or give one to a crystal that really has none."], "caution": "Some of these results are doubtful; see the notes after them.", "values": {"formation_energy_eV_per_atom": -1.404, "energy_above_hull_meV_per_atom": 0, "cohesive_energy_eV_per_atom": 4.79, "band_gap_eV": 0.51, "gap_is_direct": false, "least_direct_gap_eV": 0.67, "density_g_per_cm3": 4.78, "volume_Å3_per_atom": 16.97, "magnetic_order": "antiferromagnetic", "kind_of_order_is_decided_in_this_method": true, "net_moment_μB_per_formula_unit": 0.0, "formation_energy_with_spin_orbit_eV_per_atom": -1.403, "band_gap_with_spin_orbit_eV": 0.5, "dimensions_of_bonding": 3, "is_polar": false, "nearest_neighbours_Å": {"Os–O": 1.74, "K–O": 2.78}, "neighbours": {"K": "8 O (4 at 2.78 and 4 at 2.82 Å) [KO₈ triangular dodecahedron]", "Os": "4 O at 1.74 Å [OsO₄ tetrahedron, angles 105 to 118°]", "O": "1 Os at 1.74 Å and 2 K at 2.78 and 2.82 Å"}, "lowest_mixture_of_other_formulas": [{"formula": "K2OsO5", "space_group": "P6_3/m", "share_of_atoms": 0.533, "formation_energy_eV_per_atom": -1.501, "structure_is_from": "the Materials Project"}, {"formula": "KOs2O6", "space_group": "P-1", "share_of_atoms": 0.3, "formation_energy_eV_per_atom": -1.335, "structure_is_from": "the Materials Project"}, {"formula": "OsO4", "space_group": "C2/c", "share_of_atoms": 0.167, "formation_energy_eV_per_atom": -1.023, "structure_is_from": "the Materials Project"}], "energy_above_that_mixture_meV_per_atom": -33}, "structure": {"origin_choice": 2, "cell": {"a": 5.718, "c": 12.458}, "sites": [["K", "4a", 0, 0.25, 0.125], ["Os", "4b", 0, 0.25, 0.625], ["O", "16f", 0.1315, 0.0244, 0.697]], "relaxed_in": "r²SCAN", "before_relaxation": {"source": "a calculated one, made by putting other elements into a structure from the Materials Project or the Crystallography Open Database and relaxing it with the learned potential PET-OMat", "space_group": "I4_1/a", "origin_choice": 2, "cell": {"a": 5.82, "c": 13.057}, "sites": [["K", "4a", 0, 0.25, 0.125], ["Os", "4b", 0, 0.25, 0.625], ["O", "16f", 0.123, 0.0244, 0.6971]]}}, "notes_on_the_results": {"notes": ["The band gap is indirect, from a point near k = (0.5, 0.27, 0.06) to a point near k = (0, 0, 0.44). The least direct gap lies at a point near k = (0.2, 0.03, 0.94). Here k is in the reciprocal axes of the conventional cell.", "Where a spin is spread over several atoms, as here, the gap in r²SCAN was typically about half of HSE06's in our tests."]}, "run_times": {"relaxation_and_ground_state": ["The learned potential PET-MAD, first guess at the structure, which DFT may not use (12 atoms): 11 s on 4 vCPUs (AMD EPYC).", "r²SCAN single point, 9 runs (12 atoms): from 5 s (75 k-points, light settings) to 28 s (200 k-points, spin-polarised) on 4 vCPUs, summing to 95 s.", "r²SCAN single point, 5 runs (spin-polarised): from 7 s (12 atoms, 256 k-points) to 12 s (24 atoms, 36 k-points, light settings) on 16 vCPUs, summing to 47 s.", "r²SCAN relaxation (12 atoms, 200 k-points, spin-polarised, 8 steps): 16 s on 16 vCPUs (Intel Xeon).", "r²SCAN single point with band energies, 2 runs (12 atoms, 200 k-points, spin-polarised): 9 s (bands at 26 k-points) and 39 s (bands at 99 k-points) on 16 vCPUs (AMD EPYC).", "r²SCAN single point with band energies (12 atoms, 75 k-points, bands at 10 k-points, spin-polarised): 18 s on 4 vCPUs (Intel Xeon).", "r²SCAN+SOC single point with band energies (12 atoms, 75 k-points, bands at 10 k-points): 17 s on 16 vCPUs (Intel Xeon).", "Together these used 42 vCPU-minutes."]}}